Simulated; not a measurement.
{"formula": "LiTl2ScCl6", "space_group": "Fm-3m", "property": "effective masses", "method": {"name": "r²SCAN+rVV10 without spin–orbit coupling or phonons, as the bare bands' conductivity masses, averaged over each edge's carriers at 300 K", "program": "The DFT code and BoltzTraP2 26.3.1"}, "notes": ["The distance to the next band is the least at one k-point, among the states within 0.1 eV of the edge.", "Spin–orbit coupling on its heavy atoms can change the masses markedly.", "The remaining notes are on the crystal's structure and ground state.", "The gap of a halide in r²SCAN+rVV10 is typically 25 to 35% too narrow, by our tests."], "caution": "Some of these results are doubtful; see the notes after them.", "values": {"electron_mass_mₑ": 3.6, "electron_density_of_states_mass_mₑ": 8.8, "effective_density_of_conduction_states_at_300_K_per_cm3": 6.6e+20, "conduction_bottom_at": "Γ", "distance_to_the_next_conduction_band_eV": 0.0, "hole_mass_mₑ": 1.6, "hole_density_of_states_mass_mₑ": 8.2, "effective_density_of_valence_states_at_300_K_per_cm3": 5.9e+20, "valence_top_at": "X", "distance_to_the_next_valence_band_eV": 0.0}, "structure": {"cell": {"a": 9.924}, "sites": [["Li", "4a", 0, 0, 0], ["Tl", "8c", 0.25, 0.25, 0.25], ["Sc", "4b", 0.5, 0.5, 0.5], ["Cl", "24e", 0.2514, 0, 0]], "relaxed_in": "r²SCAN+rVV10", "starting_structure": "a calculated one from the Materials Project"}, "ground_state": {"method": "r²SCAN+rVV10", "program": "dft", "energy_above_hull_meV_per_atom": 0, "magnetic_order": "none"}, "notes_on_the_results": {"notes": ["Three bands meet at the conduction bottom, to within 5 meV.", "The valence band comes within 0.02 eV of its top at Γ too.", "HSE06 puts the conduction bottom at L, so the electrons' masses may differ from these.", "With spin–orbit coupling the conduction bottom is at L, so the electrons' masses may differ from these."], "on_the_method": {"known_error": "We have no test on bands as narrow as its electrons', whose masses depend strongly on the functional, and whose real carriers often hop as small polarons, while in our tests the holes' masses of nine semiconductors were 13% off HSE06's."}}, "run_times": {"this_property": ["r²SCAN+rVV10 single point with band energies, 2 runs (10 atoms, 4×4×4 k-mesh): 6 s (bands at 1 k-point) and 7 s (bands at 16 k-points) on 4 vCPUs (AMD EPYC).", "r²SCAN+rVV10 single point with band energies, 4 runs (10 atoms, 4×4×4 k-mesh): from 7 s (bands at 84 k-points) to 19 s (bands at 215 k-points) on 16 vCPUs, summing to 46 s.", "BoltzTraP2, band interpolation and Boltzmann transport (10 atoms, 11 bands, 287 irreducible k-points): 8 s on 4 vCPUs (Intel Xeon).", "Together these used 14 vCPU-minutes."]}}